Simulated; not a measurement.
{"formula": "CrTa2Se6", "space_group": "C2/m", "property": "surface energy and work function", "of": {"face": "(1 0 -1)", "termination": "half a plane of Se, with Se at 1.30 Å, Ta at 1.86 Å, half a plane of Se at 2.49 Å and Cr at 3.11 Å beneath it as cut"}, "method": {"name": "r²SCAN+rVV10 on a slab", "program": "dft", "known_error": "In our r²SCAN tests on four faces of Fe and Ni, work functions were 0.25 to 1.0 eV too low, and Fe's mean surface energy matched measurement; other magnets' are untested."}, "notes": ["The slab was started in the crystal's magnetic order, and no other was tried at the face.", "The surface stress is rough: in our test on one face of a metal, it went from 0.8 to 1.9 N/m with the mesh and the thickness.", "Layers, chains or molecules can stay where the learned potential left them, with forces under the limit, so the outer atoms' moves are unsure.", "The moments are sizes, for each element's outermost atoms, however deep those lie. Each is within a sphere whose radius is about 0.4 of its atom's shortest bond, so a change in that bond at the face changes the value by that alone.", "The cut isn't flat, but goes round some atoms.", "The cut breaks 3.7 Ta–Se (2.66 Å) bonds per nm², for the two new faces together.", "The slab is bare and stoichiometric. A learned potential (PET-OMat) chose its cut and starting positions, from which r²SCAN+rVV10 relaxed it. A reconstruction may have been missed, and no other thickness was tried.", "The values leave out spin–orbit coupling.", "The remaining notes are on the crystal's structure and ground state.", "Without a U, r²SCAN+rVV10 can turn an insulating sulfide or selenide with moments into a metal, as r²SCAN did GaV₄S₈ in our tests, though most such metals had no gap in HSE06 either.", "r²SCAN+rVV10 can give a metal moments that are too large, or that the real one lacks, and can choose the wrong order."], "caution": "The crystal's structure or ground state is in some doubt; see the notes after the results.", "values": {"surface_energy_J_per_m2": 0.34, "work_function_eV": 5.03, "tensile_surface_stress_averaged_over_directions_N_per_m": 0.3, "outer_atoms_move_out_from_slab_middle_A": {"Se": -0.48}, "moment_within_spheres_of_topmost_atoms_μB": {"Cr": 2.73}, "their_moment_within_spheres_in_the_crystal_μB": {"Cr": 2.71}}, "structure": {"cell": {"a": 16.171, "b": 3.521, "c": 7.575, "beta": 108.74}, "sites": [["Cr", "2a", 0, 0, 0], ["Ta", "4i", 0.341, 0, 0.6736], ["Se", "4i", 0.1646, 0, 0.082], ["Se", "4i", 0.1677, 0, 0.5831], ["Se", "4i", 0.4962, 0, 0.2376]], "relaxed_in": "r²SCAN+rVV10", "starting_structure": "a calculated one from the Alexandria database", "slab": {"atoms": 27, "thickness_A": 11.2, "surface_cell": {"a": 3.52, "b": 15.5, "gamma": 90.0}}}, "ground_state": {"method": "r²SCAN+rVV10", "program": "dft", "energy_above_hull_meV_per_atom": 10, "magnetic_order": "ferromagnetic", "kind_of_order_is_decided_in_this_method": false}, "notes_on_the_results": {"notes": ["The remaining notes are on the crystal's structure and ground state.", "The magnetic order is undecided, since the lowest states are too close to rank with confidence."]}, "run_times": {"this_property": ["The learned potential PET-OMat, first guess at the structure, which DFT may not use (9 atoms): 7 s on 4 vCPUs (Intel Xeon).", "The learned potential PET-OMat, screening and relaxations of candidate slabs, 3 runs (at most 96 atoms): from 40 s (1 face) to 2.5 min (16 faces) on 16 vCPUs, summing to 4.1 min.", "r²SCAN+rVV10 relaxation in a fixed cell, 3 runs (spin-polarised, cell with vacuum): from 57 s (18 atoms, 44 k-points, 4 steps) to 2.5 min (27 atoms, 33 k-points, 6 steps) on 16 vCPUs (AMD EPYC), summing to 5.1 min.", "r²SCAN+rVV10 single point, 6 runs (spin-polarised): from 64 s (18 atoms, 96 k-points, cell with vacuum) to 2.5 min (27 atoms, 64 k-points, cell with vacuum) on 16 vCPUs (AMD EPYC), summing to 9.3 min.", "Together these used 5.0 vCPU-hours.", "These runs were for 3 cuts of its faces together."]}}